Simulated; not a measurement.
{"formula": "Cs2AcScTe4", "space_group": "P2/m", "property": "electric field gradients and quadrupole couplings", "method": {"name": "r²SCAN+rVV10", "program": "dft", "known_error": "In our tests on 74 crystals, 83 quadrupole couplings of various elements lay typically 10% from the measured ones, and within 25% four times in five, though small ones can be far off."}, "notes": ["The gradients are for atoms at rest. Vzz is the tensor's principal value of largest size. A coupling is the size of eQVzz/h, for the isotope's tabulated quadrupole moment Q (Stone, IAEA, INDC(NDS)-0833, 2021). A site's number counts its element's sites in the structure's order.", "Spin–orbit coupling is left out, which can move the gradients at and beside Te. In our tests it moved some heavy elements' by next to nothing, and Bi's in Bi₂Se₃ by over half.", "We haven't compared a gradient at Ac with measurement, so the known error doesn't cover it.", "The remaining notes are on the crystal's structure and ground state.", "The gap in r²SCAN+rVV10 is typically 20 to 30% too narrow, by our tests.", "With spin–orbit coupling a gap in r²SCAN+rVV10 is usually too narrow, so it needn't be nearer the real one than the gap without."], "caution": "Some of these results are doubtful; see the notes after them.", "structure": {"cell": {"a": 8.004, "b": 4.592, "c": 9.242, "beta": 106.46}, "sites": [["Cs", "1a", 0, 0, 0], ["Cs", "1e", 0.5, 0.5, 0], ["Sc", "1f", 0, 0.5, 0.5], ["Ac", "1g", 0.5, 0, 0.5], ["Te", "2m", 0.2037, 0, 0.6859], ["Te", "2n", 0.239, 0.5, 0.302]], "relaxed_in": "r²SCAN+rVV10", "starting_structure": "a calculated one from the Alexandria database"}, "values": {"sites": {"Cs1": {"Vzz_1e21_V_per_m2": -11.0, "asymmetry": 0.22, "isotope": "133Cs", "quadrupole_coupling_size_MHz": 0.911, "highest_NQR_line_MHz": 0.194}, "Cs2": {"Vzz_1e21_V_per_m2": -8.19, "asymmetry": 0.21, "isotope": "133Cs", "quadrupole_coupling_size_MHz": 0.679, "highest_NQR_line_MHz": 0.145}, "Sc": {"Vzz_1e21_V_per_m2": 0.8, "asymmetry": 0.6, "Vzz_axis": "at 83° to its shortest bond (to Te)", "isotope": "45Sc", "quadrupole_coupling_size_MHz": 4.26, "highest_NQR_line_MHz": 0.879}, "Ac": {"Vzz_1e21_V_per_m2": -8.58, "asymmetry": 0.94}, "Te1": {"Vzz_1e21_V_per_m2": -12.4, "asymmetry": 0.47}, "Te2": {"Vzz_1e21_V_per_m2": 11.1, "asymmetry": 0.41}}}, "ground_state": {"method": "r²SCAN+rVV10", "program": "dft", "energy_above_hull_meV_per_atom": 48, "magnetic_order": "none"}, "notes_on_the_results": {"notes": ["Where the asymmetry is near 1, Vzz's sign and axis say little."]}, "run_times": {"this_property": ["r²SCAN+rVV10 single point with electric field gradients (8 atoms, 120 k-points): 86 s on 4 vCPUs (Intel Xeon)."]}}